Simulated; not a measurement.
{"material": "amorphous SiO₂/largely crystalline HfO₂ with an oxide layer of 50% Al and 50% Ga", "family": "dipole layers between amorphous silica and largely crystalline hafnia", "design": {"dopant": "Ga", "codopant": "Al", "share": 50}, "added_cations_1e14_per_cm2": {"Al": 3.63, "Ga": 3.63}, "method": "Learned potentials made this structure. NEP89 quenched the two films, and PET-MAD relaxed them, and then, with every mass set to 25 u, melted the middle of the stack at 5000 K, held it at 3200 K for 4.5 ps, cooled it to 1400 K in 9 ps and then to 100 K, and relaxed it. r²SCAN at 500 eV (PAW, Γ point, dipole correction) then relaxed it for up to 12 steps, towards 0.12 eV/Å. Atoms tagged 0 stayed where the potentials put them, and those tagged 2 moved as one body. The undoped stacks' and crystalline oxides' values were calculated beforehand in the DFT code, with the same PAW files. A threshold shift is the vacuum step of a blank, which is the same stack with a layer of HfO₂, less this stack's.", "check_against_measurements": "This method missed its check: for six elements, differences between mean shifts were 0.32 V off, where 0.25 was allowed and predicting no change gives 0.44. That supports a large change's direction, and not its size. The other quantities are unchecked. Measured with Al alone, in other stacks: +40 mV for each 10¹⁴/cm² (Suarez-Segovia et al., IEEE Electron Device Letters), and +0.12 V for 0.56 nm of its oxide (Zheng et al., IEEE Transactions on Electron Devices, 2022). No measured shift was compared for Ga.", "limits": "There is no silicon channel, gate metal or fixed charge, and the layer was put at the interface by hand. The potentials have no explicit long-range electrostatics. PET-MAD's energies favour large dipoles more than r²SCAN's do, so it probably exaggerates differences between layers. The slab's free faces can set its gap. The melt's height is fixed by an assumed volume for each oxide, which the added thickness mostly repeats.", "note": "This is one small glass. Its step scatters from glass to glass by 0.6 to 1.2 V, depending on the layer, so only the mean of many is a prediction. A state's shares are as the DFT code divides it among the atoms, and another division would give other shares.", "zero_of_the_shifts": "The blank only adds HfO₂ to HfO₂, which should shift nothing, yet its vacuum step lies 0.26 ± 0.05 V from that of the stack with no layer, for an unknown cause. So the zero of these shifts is unsure by about that much, and those from the blank were mostly more negative than the measured ones.", "threshold_shift_of_all_cells_V": {"mean": 0.173, "standard_error": 0.076, "cells": 128, "mean_from_the_stack_with_no_layer": 0.437}, "r2SCAN": {"vacuum_step_hafnia_less_silica_eV": -1.38, "slab_gap_eV": 3.755, "highest_filled_state_shares": {"O": 0.95, "Si": 0.01, "Hf": 0.01, "Al": 0.01, "Ga": 0.02}, "lowest_empty_state_shares": {"O": 0.43, "Si": 0.0, "Hf": 0.55, "Al": 0.0, "Ga": 0.02}, "threshold_shift_V": 0.632, "largest_force_left_eV_per_angstrom": 0.077, "dopants": {"Al": {"effective_coordination_number": 4.42, "oxygen_bond_angstrom": 1.797, "share_of_its_oxygens_on_Si": 0.27, "share_of_its_oxygens_on_Hf": 0.67}, "Ga": {"effective_coordination_number": 4.06, "oxygen_bond_angstrom": 1.872, "share_of_its_oxygens_on_Si": 0.19, "share_of_its_oxygens_on_Hf": 0.88}}, "Si_O_Si_bridges": 42, "oxygens_on_one_Si": 11, "O_O_bonds": 0}, "structure_from_the_learned_potentials": {"cell_angstrom": [10.5, 10.5, 28.0], "elements": "O Si Si O Si Si O O O O O O O O Si Si O Si O O Si O Si O O O O O O O O O Si Si Si Si O Si O O O O O O O O O Si Si Si O O Si O Si Si Si O O Si O Si O O O O O O O O Si O O O O Hf O Hf Hf O O Hf O O Hf O O O O O O O O O Hf O O O O Hf Hf O Hf Hf Hf O O Hf O Hf O O Hf Hf Hf O Hf O Hf Hf O Hf O O O O O O O O O O O O Hf O O Hf O O Hf Hf O O O Al Ga O O Ga O O O O O O O Al O Al Ga Al O Ga", "tags": "00111101010010011110101010000111100000111001111110000100010111100000100121211221211121122222111212121221122221222221121211111112212111122221121211111111111111111111", "positions_angstrom": [[3.792, 8.636, 7.43], [7.759, 6.128, 5.697], [9.904, 1.063, 9.172], [6.666, 3.47, 13.762], [0.023, 8.771, 8.759], [1.5, 10.399, 10.913], [2.529, 9.743, 5.5], [4.032, 5.074, 9.609], [0.84, 8.974, 7.304], [9.741, 7.338, 8.794], [9.82, 1.981, 7.832], [0.315, 0.647, 5.812], [0.962, 9.025, 10.067], [5.934, 2.507, 5.406], [5.158, 8.145, 8.171], [5.288, 2.947, 13.007], [8.164, 3.944, 11.707], [3.321, 0.628, 8.666], [4.124, 3.018, 14.093], [5.305, 6.587, 7.788], [3.693, 9.932, 16.139], [7.894, 6.068, 7.308], [4.94, 5.296, 10.964], [7.062, 10.428, 5.36], [6.687, 3.004, 9.529], [6.581, 5.103, 5.248], [7.075, 1.338, 7.558], [5.059, 8.904, 5.123], [7.426, 7.683, 5.288], [4.95, 8.364, 9.702], [3.086, 10.48, 10.053], [6.092, 0.513, 10.055], [7.513, 4.236, 10.25], [0.003, 4.905, 5.835], [1.467, 10.311, 6.585], [2.9, 5.617, 5.63], [6.392, 8.9, 7.428], [5.436, 4.038, 5.714], [9.58, 6.589, 14.261], [2.733, 8.506, 11.967], [8.903, 1.479, 10.382], [0.161, 3.307, 5.682], [8.515, 2.015, 5.509], [6.467, 5.447, 10.408], [10.411, 10.488, 12.138], [0.849, 1.102, 9.922], [4.868, 3.9, 11.782], [8.987, 0.709, 11.84], [6.173, 1.6, 8.878], [7.073, 1.446, 5.94], [10.377, 5.223, 7.434], [4.625, 1.343, 8.138], [3.629, 8.592, 5.794], [8.765, 4.811, 9.415], [6.535, 8.962, 5.789], [9.963, 1.967, 6.212], [4.356, 5.309, 8.053], [2.257, 6.518, 14.47], [9.2, 5.596, 5.114], [8.173, 3.294, 13.172], [5.68, 1.487, 12.45], [6.15, 0.138, 11.664], [9.493, 10.04, 8.741], [1.372, 5.433, 5.162], [4.016, 4.548, 5.042], [2.956, 5.472, 7.255], [5.168, 4.098, 7.329], [2.117, 0.875, 7.659], [8.777, 1.822, 12.999], [3.246, 7.139, 5.222], [9.157, 5.873, 8.287], [7.708, 10.254, 11.948], [4.236, 7.464, 22.958], [0.681, 1.244, 19.356], [0.738, 10.279, 22.913], [5.934, 10.056, 18.666], [4.253, 8.776, 19.347], [0.738, 3.659, 21.423], [4.238, 8.91, 21.436], [9.146, 3.849, 14.386], [5.99, 5.074, 20.941], [2.535, 4.432, 18.601], [7.913, 4.398, 16.64], [7.121, 1.184, 18.476], [4.237, 3.658, 21.425], [7.946, 3.416, 19.274], [2.582, 2.416, 17.769], [5.989, 10.324, 20.951], [0.737, 5.024, 22.898], [7.735, 10.278, 22.912], [7.74, 5.025, 22.898], [2.488, 5.073, 20.942], [3.554, 6.322, 18.844], [8.833, 6.594, 18.637], [2.534, 0.799, 18.947], [7.735, 2.22, 22.954], [7.65, 9.031, 19.395], [7.735, 7.465, 22.956], [2.666, 4.594, 16.558], [5.986, 6.32, 22.528], [0.45, 7.175, 15.429], [4.235, 2.218, 22.956], [0.738, 8.912, 21.438], [3.206, 2.767, 15.786], [9.278, 1.564, 18.876], [2.488, 2.544, 21.14], [9.488, 7.798, 21.146], [7.737, 8.912, 21.436], [9.486, 10.324, 20.956], [5.49, 6.644, 19.158], [5.986, 7.797, 21.145], [2.486, 10.325, 20.953], [9.486, 6.319, 22.528], [9.486, 1.077, 22.537], [2.487, 6.32, 22.528], [0.912, 8.6, 19.294], [9.286, 4.752, 18.185], [0.737, 2.221, 22.952], [9.479, 8.437, 18.632], [5.986, 1.073, 22.534], [5.184, 10.124, 16.732], [1.244, 0.502, 13.969], [3.991, 8.625, 15.145], [6.093, 7.908, 17.729], [7.131, 6.289, 15.375], [2.064, 7.207, 16.964], [4.607, 1.137, 18.98], [9.486, 2.545, 21.142], [4.241, 10.276, 22.91], [9.872, 8.363, 16.637], [4.238, 5.024, 22.898], [4.836, 6.128, 15.977], [1.256, 9.054, 14.505], [9.765, 2.682, 17.316], [6.067, 7.967, 15.743], [9.488, 5.073, 20.94], [5.985, 2.545, 21.141], [7.736, 3.66, 21.423], [2.488, 7.799, 21.146], [4.224, 3.694, 19.392], [5.909, 2.866, 18.519], [2.487, 1.075, 22.535], [6.093, 5.094, 18.214], [0.737, 7.465, 22.957], [3.058, 0.648, 15.272], [3.127, 6.192, 15.968], [2.691, 8.122, 13.68], [5.309, 9.402, 12.172], [1.329, 2.476, 14.88], [10.091, 2.581, 15.523], [7.474, 9.255, 15.428], [9.946, 0.724, 15.097], [2.679, 9.833, 17.472], [5.257, 3.256, 16.651], [10.22, 5.485, 16.481], [4.558, 6.562, 11.832], [2.186, 0.593, 12.263], [4.347, 8.234, 11.323], [9.251, 10.399, 17.807], [8.74, 5.435, 15.318], [2.564, 8.032, 18.538], [6.189, 4.951, 16.386], [0.656, 4.192, 19.174], [9.026, 9.932, 15.996]]}, "structure_after_r2SCAN": {"cell_angstrom": [10.5, 10.5, 28.0], "elements": "O Si Si O Si Si O O O O O O O O Si Si O Si O O Si O Si O O O O O O O O O Si Si Si Si O Si O O O O O O O O O Si Si Si O O Si O Si Si Si O O Si O Si O O O O O O O O Si O O O O Hf O Hf Hf O O Hf O O Hf O O O O O O O O O Hf O O O O Hf Hf O Hf Hf Hf O O Hf O Hf O O Hf Hf Hf O Hf O Hf Hf O Hf O O O O O O O O O O O O Hf O O Hf O O Hf Hf O O O Al Ga O O Ga O O O O O O O Al O Al Ga Al O Ga", "tags": "00111101010010011110101010000111100000111001111110000100010111100000100121211221211121122222111212121221122221222221121211111112212111122221121211111111111111111111", "positions_angstrom": [[3.792, 8.636, 7.43], [7.759, 6.128, 5.697], [9.838, 1.029, 9.163], [6.351, 3.443, 13.694], [-0.03, 8.757, 8.707], [1.572, 10.3, 10.738], [2.529, 9.743, 5.5], [3.958, 5.11, 9.59], [0.84, 8.974, 7.304], [9.706, 7.336, 8.779], [9.82, 1.981, 7.832], [0.315, 0.647, 5.812], [0.907, 8.977, 10.014], [5.934, 2.507, 5.406], [5.158, 8.145, 8.171], [5.021, 2.851, 12.903], [8.022, 3.919, 11.692], [3.342, 0.605, 8.612], [3.758, 2.888, 13.868], [5.305, 6.587, 7.788], [3.287, 9.716, 15.92], [7.894, 6.068, 7.308], [4.886, 5.238, 10.934], [7.062, 10.428, 5.36], [6.659, 2.98, 9.507], [6.581, 5.103, 5.248], [7.075, 1.338, 7.558], [5.059, 8.904, 5.123], [7.426, 7.683, 5.288], [4.938, 8.308, 9.708], [3.101, 10.427, 9.982], [5.97, 0.476, 10.015], [7.465, 4.229, 10.211], [0.003, 4.905, 5.835], [1.467, 10.311, 6.585], [2.9, 5.617, 5.63], [6.392, 8.9, 7.428], [5.436, 4.038, 5.714], [9.196, 6.364, 14.071], [2.603, 8.257, 11.772], [8.789, 1.401, 10.346], [0.161, 3.307, 5.682], [8.515, 2.015, 5.509], [6.394, 5.413, 10.339], [10.059, 10.445, 12.246], [0.783, 1.021, 9.918], [4.733, 3.794, 11.634], [8.697, 0.619, 11.805], [6.163, 1.578, 8.872], [7.073, 1.446, 5.94], [10.377, 5.223, 7.434], [4.625, 1.343, 8.138], [3.629, 8.592, 5.794], [8.742, 4.809, 9.413], [6.535, 8.962, 5.789], [9.963, 1.967, 6.212], [4.356, 5.309, 8.053], [1.852, 6.281, 14.214], [9.2, 5.596, 5.114], [7.863, 3.214, 13.115], [5.481, 1.402, 12.385], [5.939, 0.047, 11.615], [9.44, 10.018, 8.677], [1.372, 5.433, 5.162], [4.016, 4.548, 5.042], [2.956, 5.472, 7.255], [5.168, 4.098, 7.329], [2.117, 0.875, 7.659], [8.284, 1.695, 12.938], [3.246, 7.139, 5.222], [9.157, 5.873, 8.287], [7.48, 10.085, 11.819], [3.754, 7.252, 22.712], [0.228, 1.024, 19.152], [0.256, 10.066, 22.667], [5.477, 9.842, 18.437], [3.771, 8.568, 19.107], [0.256, 3.446, 21.177], [3.756, 8.698, 21.19], [8.864, 3.69, 14.31], [5.508, 4.861, 20.695], [2.077, 4.21, 18.351], [7.496, 4.187, 16.451], [6.656, 0.966, 18.244], [3.755, 3.445, 21.179], [7.461, 3.207, 19.057], [2.115, 2.2, 17.532], [5.508, 10.111, 20.705], [0.255, 4.812, 22.652], [7.253, 10.066, 22.666], [7.258, 4.813, 22.652], [2.006, 4.86, 20.696], [3.118, 6.097, 18.614], [8.26, 6.382, 18.409], [2.072, 0.578, 18.69], [7.253, 2.008, 22.708], [7.167, 8.8, 19.157], [7.253, 7.253, 22.71], [2.255, 4.374, 16.32], [5.504, 6.108, 22.282], [0.07, 6.988, 15.201], [3.753, 2.006, 22.71], [0.256, 8.7, 21.192], [2.826, 2.548, 15.556], [8.822, 1.333, 18.681], [2.006, 2.331, 20.894], [9.006, 7.585, 20.9], [7.255, 8.699, 21.191], [9.004, 10.112, 20.71], [5.06, 6.414, 18.906], [5.504, 7.585, 20.899], [2.005, 10.112, 20.707], [9.004, 6.106, 22.282], [9.004, 0.864, 22.291], [2.005, 6.108, 22.282], [0.443, 8.332, 19.038], [8.83, 4.549, 18.017], [0.255, 2.008, 22.706], [9.0, 8.193, 18.392], [5.505, 0.86, 22.289], [4.762, 9.92, 16.52], [0.84, 0.278, 13.809], [3.585, 8.406, 14.935], [5.607, 7.679, 17.478], [6.77, 6.114, 15.212], [1.69, 6.984, 16.705], [4.133, 0.922, 18.76], [9.004, 2.333, 20.896], [3.759, 10.064, 22.664], [9.45, 8.151, 16.416], [3.756, 4.812, 22.652], [4.438, 5.87, 15.658], [0.897, 8.818, 14.298], [9.332, 2.47, 17.152], [5.657, 7.746, 15.492], [9.006, 4.86, 20.694], [5.503, 2.332, 20.896], [7.254, 3.447, 21.177], [2.006, 7.586, 20.9], [3.748, 3.473, 19.148], [5.444, 2.637, 18.291], [2.005, 0.863, 22.29], [5.607, 4.861, 17.954], [0.255, 7.252, 22.711], [2.708, 0.461, 15.074], [2.733, 5.95, 15.704], [2.336, 7.895, 13.465], [5.063, 9.359, 12.164], [0.94, 2.26, 14.679], [9.731, 2.362, 15.385], [7.045, 9.066, 15.236], [9.582, 0.512, 15.002], [2.232, 9.614, 17.218], [4.83, 3.001, 16.414], [9.808, 5.349, 16.372], [4.58, 6.468, 11.881], [1.998, 0.315, 12.201], [4.273, 8.096, 11.302], [8.785, 10.166, 17.628], [8.369, 5.266, 15.197], [2.128, 7.803, 18.293], [5.788, 4.73, 16.134], [0.198, 3.983, 18.963], [8.59, 9.729, 15.811]]}, "run_times": ["melt and quench of 2 cells with the learned potential PET-MAD, 64 runs (164 atoms): 2,013 to 5,082 s each on 4 vCPUs (AMD EPYC, Intel Xeon).", "r²SCAN relaxation, 128 runs (164 atoms): 107 to 628 s each on 16 vCPUs (AMD EPYC, Intel Xeon).", "HSE06 single point, 4 runs (164 atoms): 346 to 918 s each on 16 vCPUs (AMD EPYC, Intel Xeon)."]}